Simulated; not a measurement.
{"formula": "PtGaTe4", "space_group": "C2/m", "property": "relaxed structure and formation energy", "method": {"name": "r²SCAN+rVV10", "program": "dft", "known_error": "On layered crystals in our tests, it missed measured formation enthalpies by 0.08 eV per atom and volumes by 1.9% on average. Its competing phases and elements may have used any of our builds. Put on one zero, their energies agreed within 0.13 meV per atom in nine of ten, but about one magnetic run in fifty ended in another state."}, "notes": ["A learned potential took the relaxation's first steps, and DFT finished it. No distortion of lower symmetry was looked for, except any that an order of spins or orbitals brings, so the crystal may be unstable against one.", "The values with spin–orbit coupling rest on a further run, with no atom moved. All the others leave it out.", "The hull is built from a list of measured and predicted phases of these elements, in the same method. Most of those were relaxed by a learned potential and then loosely by DFT, which in a few left the potential's cell as it was.", "In our tests the cohesive energies of 22 transition metals missed by 0.4 eV per atom on average, and a compound carries its elements' errors in proportion.", "The states at the Fermi level are averaged over about 0.1 eV.", "A label such as Te1 counts that element's sites, in the structure's order.", "The formation energy is relative to fcc Pt, α-Ga and trigonal Te.", "Our list of phases has no other structure of this formula, so none was compared."], "structure": {"cell": {"a": 12.993, "b": 4.062, "c": 6.966, "beta": 122.46}, "sites": [["Pt", "2a", 0, 0, 0], ["Ga", "2d", 0, 0.5, 0.5], ["Te", "4i", 0.1369, 0, 0.8139], ["Te", "4i", 0.3705, 0, 0.7144]], "relaxed_in": "r²SCAN+rVV10", "before_relaxation": {"source": "a calculated one from the Alexandria database", "space_group": "C2/m", "cell": {"a": 13.046, "b": 4.114, "c": 7.059, "beta": 122.62}, "sites": [["Pt", "2a", 0, 0, 0], ["Ga", "2d", 0, 0.5, 0.5], ["Te", "4i", 0.1382, 0, 0.8161], ["Te", "4i", 0.3704, 0, 0.7156]]}}, "values": {"formation_energy_eV_per_atom": -0.302, "energy_above_hull_meV_per_atom": 75, "cohesive_energy_eV_per_atom": 3.5, "band_gap_eV": 0.0, "states_at_fermi_level_per_eV_per_atom": 0.35, "unenhanced_sommerfeld_coefficient_mJ_per_K2_per_mol_of_atoms": 0.83, "density_g_per_cm3": 8.3, "volume_Å3_per_atom": 25.85, "magnetic_order": "none", "formation_energy_with_spin_orbit_eV_per_atom": -0.293, "band_gap_with_spin_orbit_eV": 0.0, "states_at_fermi_level_with_spin_orbit_per_eV_per_atom": 0.34, "dimensions_of_bonding": 2, "is_polar": false, "nearest_neighbours_Å": {"Pt–Te": 2.71, "Ga–Te": 2.79}, "neighbours": {"Pt": "6 Te at 2.71 Å [PtTe₆ octahedron, angles 83 to 97°]", "Ga": "6 Te (2 at 2.79 and 4 at 2.81 Å) [GaTe₆ octahedron, angles 84 to 96°]", "Te1": "1 Pt at 2.71 Å and 2 Ga at 2.81 Å", "Te2": "2 Pt at 2.71 Å and 1 Ga at 2.79 Å"}, "lowest_mixture_of_other_formulas": [{"formula": "PtTe2", "space_group": "P-3m1", "share_of_atoms": 0.5, "formation_energy_eV_per_atom": -0.427, "structure_is_from": "the Materials Project"}, {"formula": "Ga2Te5", "space_group": "I4/m", "share_of_atoms": 0.292, "formation_energy_eV_per_atom": -0.288, "structure_is_from": "the Materials Project"}, {"formula": "Ga2Te3", "space_group": "Cc", "share_of_atoms": 0.208, "formation_energy_eV_per_atom": -0.382, "structure_is_from": "the Materials Project"}], "energy_above_that_mixture_meV_per_atom": 75}, "notes_on_the_results": {"notes": ["Through its 6 Te, Pt shares edges with 2 Pt and 4 Ga. Through its 6 Te, Ga shares edges with 4 Pt and 2 Ga.", "The strongest bonds, judged by their lengths, form layers, and the shortest contact between those is Te–Te at 3.36 Å.", "No lower state came from starting with parallel spins."]}, "run_times": {"relaxation_and_ground_state": ["The learned potential PET-MAD, first guess at the structure, which DFT may not use (6 atoms): 17 s on 4 vCPUs (AMD EPYC).", "r²SCAN+rVV10 single point, 2 runs (6 atoms): 11 s (225 k-points, light settings) and 12 s (60 k-points, spin-polarised) on 4 vCPUs (AMD EPYC).", "r²SCAN+rVV10 single point, 2 runs (6 atoms, 225 k-points, spin-polarised, light settings): 7 s each on 16 vCPUs (AMD EPYC).", "r²SCAN+rVV10 relaxation, 2 runs (6 atoms): 15 s (240 k-points, 8 steps) and 19 s (576 k-points, 6 steps) on 16 vCPUs (AMD EPYC).", "r²SCAN+rVV10 single point with band energies (6 atoms, 288 k-points, bands at 372 k-points): 15 s on 16 vCPUs (AMD EPYC).", "r²SCAN+rVV10 single point with density of states (6 atoms, 135 k-points, 1,080-point k-mesh for the density of states): 12 s on 16 vCPUs (AMD EPYC).", "r²SCAN+rVV10+SOC single point with density of states (6 atoms, 135 k-points, 1,080-point k-mesh for the density of states): 24 s on 16 vCPUs (AMD EPYC).", "Together these used 29 vCPU-minutes."]}}